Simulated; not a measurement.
{"formula": "AlPO4", "space_group": "P2_1", "property": "dielectric response", "method": {"name": "r²SCAN perturbation theory, at 0 K", "program": "dft", "known_error": "In our tests against measurements, in r²SCAN, electronic permittivities of main-group and closed-shell compounds were typically 4% too high (65 crystals), and static ones under 20 were 4% off (85, mostly measured at room temperature)."}, "notes": ["The indices and the reflectance, at normal incidence, hold well below the gap and above the vibrations, and the polarisability is by Clausius and Mossotti's relation. A single permittivity is a mean over directions, and the single index and the reflectance follow from the mean electronic permittivity. The principal indices are listed lowest first, and the birefringence is their spread.", "Tensors have x along a and y in the plane of a and b, and a Born tensor is that of the atom at its site's listed position, with a row for each direction of the field. An element's sites are numbered in the structure's order.", "The listed frequencies are harmonic, at Γ and transverse, with each degenerate set given once. Stability away from Γ wasn't calculated.", "The static permittivity is for a cell that keeps its shape, so it leaves out any part from a piezoelectric strain.", "The remaining notes are on the crystal's structure and ground state.", "A real form can lie above another if it is made at high pressure or temperature. DFT can also misrank two forms, as r²SCAN puts rutile above anatase, and hcp Co above bcc.", "The gap in r²SCAN is typically 20 to 30% too narrow, by our tests."], "caution": "The crystal's structure or ground state is in some doubt; see the notes after the results.", "values": {"static_permittivity": 3.8, "electronic_permittivity": 2.09, "ionic_permittivity": 1.7, "refractive_index": 1.45, "principal_refractive_indices": [1.446, 1.447, 1.449], "birefringence": 0.003, "reflectance_below_the_gap": 0.033, "electronic_polarisability_Å3_per_formula_unit": 5.88, "static_permittivity_tensor": [[3.85, 0, 0], [0, 3.78, 0], [0, 0, 3.75]], "electronic_permittivity_tensor": [[2.09, 0, 0], [0, 2.1, 0], [0, 0, 2.09]], "born_charges_e": [{"site": "Al", "mean": 2.88, "tensor": [[2.87, -0.05, 0.19], [0.19, 2.91, -0.22], [-0.21, 0.09, 2.85]]}, {"site": "P", "mean": 3.56, "tensor": [[3.51, -0.07, -0.2], [0.12, 3.61, -0.3], [0.23, 0.12, 3.56]]}, {"site": "O1", "mean": -1.59, "tensor": [[-1.01, 0.02, -0.14], [0.02, -1.16, 0.44], [-0.16, 0.41, -2.61]]}, {"site": "O2", "mean": -1.6, "tensor": [[-2.06, 0.5, 0.64], [0.52, -1.33, -0.35], [0.66, -0.35, -1.41]]}, {"site": "O3", "mean": -1.65, "tensor": [[-1.01, -0.16, 0.05], [-0.26, -2.88, 0.5], [0.04, 0.33, -1.08]]}, {"site": "O4", "mean": -1.59, "tensor": [[-2.31, 0.47, -0.55], [0.48, -1.15, 0.2], [-0.56, 0.21, -1.31]]}], "infrared_active_frequencies_cm-1": [45, 51, 80, 111, 170, 202, 210, 261, 309, 356, 391, 393, 406, 431, 432, 458, 472, 473, 486, 660, 696, 713, 713, 726, 745, 1104, 1107, 1111, 1114, 1115, 1151, 1164, 1264], "permittivity_that_each_adds": [0.0, 0.04, 0.03, 0.06, 0.01, 0.03, 0.0, 0.03, 0.01, 0.02, 0.01, 0.0, 0.17, 0.12, 0.18, 0.15, 0.01, 0.15, 0.12, 0.01, 0.01, 0.03, 0.0, 0.01, 0.02, 0.02, 0.16, 0.02, 0.03, 0.15, 0.0, 0.09, 0.01], "other_optical_frequencies_cm-1": [], "highest_polar_longitudinal_frequency_cm-1": 1282}, "measured": ["Measured on AlPO4 (P3221): electronic permittivity 2.32 (in the basal plane, optical value quoted from Weber's handbook).", "Measured on AlPO4 (berlinite, P3121): refractive index 1.524 (at 589 nm).", "Measured on AlPO4 (berlinite): refractive index 1.529 (at 589 nm, single tabulated index).", "Measured on AlPO4 (phase not stated): static permittivity 3 (microwave dielectric ceramic)."], "structure": {"cell": {"a": 5.091, "b": 8.316, "c": 4.984, "beta": 119.2}, "sites": [["Al", "2a", 0.1709, 0, 0.4251], ["P", "2a", 0.1738, 0.3741, 0.247], ["O", "2a", -0.0557, 0.3855, 0.9057], ["O", "2a", 0.0805, 0.482, 0.4346], ["O", "2a", 0.1923, 0.2005, 0.3494], ["O", "2a", 0.52, 0.9296, 0.7043]], "relaxed_in": "r²SCAN", "starting_structure": "a measured one from the Crystallography Open Database"}, "ground_state": {"method": "r²SCAN", "program": "dft", "energy_above_hull_meV_per_atom": 10, "magnetic_order": "none"}, "notes_on_the_results": {"notes": ["Of the 1.70 that the ions add to the mean permittivity, 0.18 comes from the vibration at 432 cm⁻¹ (kinetic energy 46% Al, 42% O and 13% P), 0.17 from that at 406 cm⁻¹ (70% O and 30% Al) and 0.16 from that at 1107 cm⁻¹ (68% O and 31% P). The polar vibrations' mean frequency, weighted by what each adds and taken over inverse squares, is 366 cm⁻¹. That leaves out those under 111 cm⁻¹, which together add only 0.07.", "The lowest optical vibration's kinetic energy is 62% O, 20% P and 18% Al, and the highest one's 71% O and 28% P.", "The remaining notes are on the crystal's structure and ground state.", "The crystal's relaxation moved far from the starting structure.", "The crystal lies 10 meV per atom above another structure of this formula, a measured one (COD 9010367) in space group P3_121."]}, "run_times": {"this_property": ["r²SCAN DFPT Γ-point phonons, permittivity and Born charges with their ground state (12 atoms, 48 k-points, further k-points of its own for the field's response): 20 s on 16 vCPUs (AMD EPYC)."]}}